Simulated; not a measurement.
{"material": "amorphous Ta₀.₇Y₀.₃O₂.₂ on GaN", "family": "amorphous insulators on GaN and silicon carbide", "design": {"channel": "GaN", "host": "Ta", "guest": "Y", "share": 0.3, "nitrogen": 0}, "what": "band alignment of amorphous Ta₀.₇Y₀.₃O₂.₂ on GaN(0001)", "method": "The line-up is the mean of 10 stacks in r²SCAN, and the insulator's edges are the median of 6 vibrating cells in dielectric-dependent PBE0. All were quenched with the learned potential PET-MAD. The channel's edges are HSE06's, with spin–orbit coupling. The code is our DFT code, but for the channel's lattice and spin–orbit shift and the permittivity, which are VASP's. The interfaces are abrupt, with no interlayer. A stack has a gap if r²SCAN gives it over 0.3 eV at its one k-point. The others are averaged in, and the barriers are unsound if they are the majority. The optical permittivity is from r²SCAN in VASP.", "check_against_measurements": {"summary": "Barriers for holes were compared with 18 photoemission values from three groups, mostly of simple oxides on GaN. A change of insulator within one group's values was 0.63 eV off, against 1.03 eV for predicting no change, but among the metal oxides alone it was hardly better than predicting no change. Barriers for electrons failed the same check (1.6 eV off, no better than no change), and oxynitrides, the interface's own dipole and the other properties are unchecked.", "properties": {"barrier for holes": {"bar": "missed, with an error in a change of 0.63 eV, where 0.5 was allowed and predicting no change gives 1.03", "least_change_taken_as_resolved": "0.65 eV"}}, "failed": {"barrier for electrons": "an error in a change of 1.63 eV, against a bar of 0.50 and 1.60 for predicting no change"}}, "known_limit": "Against 12 measured cases on GaN and SiC, ten of this method's conduction edges were within about 0.8 eV, as often high as low. MgO's was about 3 eV too low, and that of an oxide of Al and Ti 1.5 eV too high. So a change in the barrier for electrons between insulators was no better than predicting none.", "caveats": ["By our own rule, a cell is partly crystallised if its cations' strongest Bragg peak is over half a perfect crystal's. Glassy ones have 0.15 to 0.4 of it, and some lie between.", "The hybrid's gaps of these glasses can miss those of real films by about 2 eV either way. Silica's is 9.9 eV against a measured 8.9 (Afanas'ev and Stesmans, 2000), and MgO's barriers on GaN are 2.3 eV for holes and 0.1 for electrons, against a measured 1.2 and 2.8 (Supardan and colleagues, 2019)."], "against_photoemission": "This very pair wasn't compared. In the check's Ta₂O₅ on GaN, the insulator's conduction edge over the channel's valence edge is 0.78 eV above one group's measured value, and the barrier for holes is 0.44 eV above one group's measured value. This design may miss by another amount.", "percent_of_stacks_with_a_gap": 100.0, "channel_gap_ev": 3.154, "values": {"electron_barrier_ev": 1.459, "hole_barrier_ev": 1.24, "insulator_gap_ev": 5.853, "density_g_cm3": 6.645, "optical_permittivity": 3.81}, "standard_errors_of_sampling": {"electron_barrier_ev": 0.08, "hole_barrier_ev": 0.07, "insulator_gap_ev": 0.102, "density_g_cm3": 0.096, "optical_permittivity": 0.057}, "partly_crystallised_but_counted_with_the_rest": {"stacks": "1 of 10", "cells_of_the_glass": "0 of 6"}, "definitions": "The barrier for holes is the channel's valence edge less the insulator's, and that for electrons is the insulator's conduction edge less the channel's. By our own rule, the glass's valence edge passes over one filled level for every 20 anions, which in oxides usually puts it 0.2 to 0.7 eV under the highest, and with nitrogen can put it further. Its conduction edge passes over up to as many empty levels that are spread over fewer than ten atoms.", "run_times": ["r²SCAN and HSE06 on the channel's crystal in our DFT code (4 atoms): 11 s on 16 vCPUs (Intel Xeon).", "melt, quench and vibrations of the glass with PET-MAD, 6 runs (96 atoms): 1,650 to 1,811 s each on 4 vCPUs (AMD EPYC).", "r²SCAN relaxation of the glass in our DFT code, 6 runs (96 atoms): 253 to 549 s each on 16 vCPUs (AMD EPYC, Intel Xeon).", "levels of the glass in our DFT code, once with HSE06 and twice with dielectric-dependent PBE0, 6 runs (96 atoms): 205 to 773 s each on 16 vCPUs (AMD EPYC, Intel Xeon).", "melt and quench of the insulator on the channel with PET-MAD, 10 runs (273 atoms): 697 to 4,162 s each on 16 vCPUs (AMD EPYC, Intel Xeon).", "r²SCAN relaxation of the stack in our DFT code, 10 runs (363 atoms): 360 to 824 s each on 16 vCPUs (AMD EPYC, Intel Xeon)."]}